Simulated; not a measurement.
{"formula": "CaCuSb", "space_group": "P6_3/mmc", "property": "optical response and colour of a metal", "method": {"name": "r²SCAN", "program": "dft", "known_error": "In our tests on 21 metals, its reflectance near 633 nm missed the measured one by 4 percentage points in the median, but by 19 to 28 in copper, TiN and AuAl₂, and in an earlier test by 38 in VN."}, "notes": ["The spectrum is that of independent particles, without local fields or spin–orbit coupling. The free electrons' damping isn't calculated, but taken as 0.1 eV. The transitions between bands are smeared by 0.1 eV, and their lifetimes, which would smooth peaks and dips, are left out.", "A reflectance is a flat surface's at normal incidence, and the colour is that of its mirror reflection in daylight. They and ε are means over polarisations. The film is free-standing and has that mean ε, and the sunlight is AM1.5G. The sphere is far smaller than the wavelength, and a value for a range is a mean over photon energy.", "r²SCAN puts the filled d bands of Cu too high, so any transitions from them begin too low, in a true metal by some tenths of an eV."], "caution": "Some of these results are doubtful; see the notes after them.", "values": {"unscreened_plasma_energy_of_free_electrons_eV": null, "polarisation_of_plasmon_and_onset": "none, as they are those of the mean ε", "lowest_plasmon_eV": null, "interband_onset_eV": 1.42, "reflectance_percent": {"450 nm": 53, "550 nm": 54, "633 nm": 54, "650 nm": 54}, "permittivity_at_633_nm": {"ε1": 23, "ε2": 25}, "interband_ε2": {"0.5 eV": 0.0, "0.75 eV": 0.0, "1 eV": 0.05, "1.25 eV": 0.35, "1.5 eV": 1.6, "2 eV": 25, "3 eV": 11, "5 eV": 6.7}, "colour_CIELAB": {"L*": 79, "a*": -1, "b*": 1, "C*": 2}, "sunlight_absorbed_by_an_opaque_piece_percent": 54, "daylight_through_a_10_nm_film_percent": 16, "width_of_hyperbolic_range_eV": 0.0, "absorption_of_a_small_sphere_in_water_um2_per_um3": {"400 to 700 nm": 13, "700 to 1350 nm": 0.31}, "mean_interband_ε2_from_800_to_2500_nm": 0.33}, "structure": {"cell": {"a": 4.431, "c": 8.24}, "sites": [["Ca", "2a", 0, 0, 0], ["Cu", "2c", "1/3", "2/3", 0.25], ["Sb", "2d", "1/3", "2/3", 0.75]], "relaxed_in": "r²SCAN", "starting_structure": "a measured one from the Crystallography Open Database"}, "ground_state": {"method": "r²SCAN", "program": "dft", "energy_above_hull_meV_per_atom": 0, "magnetic_order": "none"}, "notes_on_the_results": {"notes": ["In this method it is a semimetal, whose few free carriers depend on how the Fermi level is smeared. Their plasma energy comes out about 0.5 eV (0.6 across c and 0.3 along c), which is too rough to count as a value, and the plasmon gets none either.", "Up to 8 eV, the mean ε₂ of the transitions between bands has local peaks of 27 at 2.4 eV, 11 at 4.0 eV and 7.6 at 6.0 eV. It first reaches 1 at 1.42 eV.", "At 633 nm, depending on the polarisation, it reflects 52% across c and 58% along c, a contrast of 6 points.", "Between 0.5 and 5 eV, a small sphere of it in water absorbs with its most prominent peak at 3.21 eV, where its cross-section for each volume is 34 μm² per μm³ and ε is −1.0 + 9.0i for the polarisation that absorbs most. By 5 eV that cross-section has risen further, to 63. The sphere's plasmon needs ε₁ near −3.5 and a small ε₂.", "From 4.22 eV to 6.21 eV, ε₁ is negative for one polarisation and positive for another, and that is the widest of several such stretches. But to count as hyperbolic it has to be larger in size than ε₂ in both, and no such range is 0.05 eV wide. Within that stretch it comes nearest at 5.27 eV, where ε is −2.8 + 6.0i across c and 1.9 + 4.0i along c.", "The remaining notes are on the crystal's structure and ground state.", "The ground state's bands, in r²SCAN, touch or overlap only slightly, and that functional can close a real gap.", "Spin–orbit coupling takes the ground state's density of states at the Fermi level from 0.02 to 0.06 per eV per atom."]}, "run_times": {"this_property": ["r²SCAN single point with independent-particle optics (6 atoms, 600 k-points, 50 empty bands): 12 min on 4 vCPUs (AMD EPYC)."]}}